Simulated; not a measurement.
{"formula": "InTiS2", "space_group": "R-3m", "property": "orbital make-up of the electronic states", "method": {"name": "r²SCAN, with Löwdin's projections of the states", "program": "our DFT code", "known_error": "In our tests on 61 crystals, our DFT code and VASP agreed within 0.05 eV on a centre and 1 point on a share nine times in ten, but another choice of orbitals often changes a share by 10 to 60% of itself, and typically moves a centre by 0.1 eV, or by 0.3 for an early metal's d and 0.7 for a metal's p."}, "notes": ["Our DFT code projects the states on free atoms' orbitals, made orthogonal by Löwdin's method, and our own script averages over energy, so counts and shares are approximate.", "A shell's centre is the mean energy of the middle 80% of its filled states, over all its element's atoms, and its marks are the means around their 10% and 90% points. Its count includes its share of the bonds, so a formally empty shell has one too.", "Energies are from the Fermi level, and states are counted down to −17 eV. A shell may have gaps between its marks, so its centre is a mean and needn't be a level. Weight in a distant band can pull a mark far out, and the centre too.", "Densities of states are of both spins, and are converged to about 5%, except beside narrow peaks and in dips. Those at the Fermi level are averaged over about 0.1 eV, so beside a steep edge they take in its tail.", "The rest of the states lies in shells that aren't named, such as most elements' outer s, or in no orbital, as between the atoms. Most metals' empty p shells aren't projected on, so their neighbours' counts and shares take in part of that weight.", "These states are calculated without spin–orbit coupling, which would split In 5p."], "values": {"filled_shells": {"In 5s": {"electrons_per_atom": 1.4, "centre_eV": -4.6, "lower_mark_eV": -7.4, "upper_mark_eV": -1.1}, "In 5p": {"electrons_per_atom": 1.5, "centre_eV": null, "lower_mark_eV": null, "upper_mark_eV": -0.5}, "Ti 3d": {"electrons_per_atom": 2.7, "centre_eV": -3.53, "lower_mark_eV": null, "upper_mark_eV": -0.5}, "S 3p": {"electrons_per_atom": 4.6, "centre_eV": -3.94, "lower_mark_eV": -5.7, "upper_mark_eV": -2.1}}, "states_at_the_fermi_level_per_eV_per_atom": 0.53, "mean_states_per_eV_per_atom_in_ranges_from_the_fermi_level": {"−1.5 to 0 eV": 0.23, "−0.3 to 0 eV": 0.4, "0 to 0.3 eV": 0.65, "0 to 1.5 eV": 0.78}, "shares_at_the_fermi_level_percent": {"Ti 3d": 62, "In 5p": 17, "S 3p": 10, "In 5s": 6, "the rest": 4}, "states_at_the_fermi_level_per_eV_per_atom_of_its_element": {"In 5s": 0.14, "In 5p": 0.35, "Ti 3d": 1.32, "S 3p": 0.1}}, "structure": {"cell": {"a": 3.388, "c": 25.78}, "sites": [["In", "3a", 0, 0, 0], ["Ti", "3b", 0, 0, 0.5], ["S", "6c", 0, 0, 0.1111]], "relaxed_in": "r²SCAN", "starting_structure": "a calculated one from the Alexandria database"}, "ground_state": {"method": "r²SCAN", "program": "our DFT code", "energy_above_hull_meV_per_atom": 19, "magnetic_order": "none"}, "notes_on_the_results": {"notes": ["Part of In 5p lies far down, among the s bands, which pull its lower mark down to −10.1 eV, and can pull its centre too, which comes out at −3.53 eV, so neither is given as a value.", "Part of Ti 3d lies far down, among the s bands, which pull its lower mark down to −8.5 eV, so that isn't given as a value.", "Within 1.5 eV of the Fermi level the density of states, per eV and atom and averaged over about 0.1 eV, is highest (1.40) at +1.35 eV. Within 1.5 eV of the Fermi level it is lowest (0.12) at −0.70 eV."]}, "run_times": {"this_property": ["Our DFT code, r²SCAN single point with density of states (4 atoms, 12×12×12 k-mesh, 22×22×22 k-mesh for the density of states): 17 s on 16 vCPUs (Intel Xeon)."]}}